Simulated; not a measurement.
{"formula": "Fe5Si", "space_group": "P4/mmm", "property": "orbital make-up of the electronic states", "method": {"name": "r²SCAN, with Löwdin's projections of the states", "program": "our DFT code", "known_error": "In our tests on 61 crystals, our DFT code and VASP agreed within 0.05 eV on a centre and 1 point on a share nine times in ten, but another choice of orbitals often changes a share by 10 to 60% of itself, and typically moves a centre by 0.1 eV, or by 0.3 for an early metal's d and 0.7 for a metal's p."}, "notes": ["Our DFT code projects the states on free atoms' orbitals, made orthogonal by Löwdin's method, and our own script averages over energy, so counts and shares are approximate.", "A shell's centre is the mean energy of the middle 80% of its filled states, over all its element's atoms, and its marks are the means around their 10% and 90% points. Its count includes its share of the bonds, so a formally empty shell has one too.", "Energies are from the Fermi level, and states are counted down to −12 eV, or −17 for Si 3p. A shell may have gaps between its marks, so its centre is a mean and needn't be a level. Weight in a distant band can pull a mark far out, and the centre too.", "Densities of states are of both spins, and are converged to about 5%, except beside narrow peaks and in dips. Those at the Fermi level are averaged over about 0.1 eV, so beside a steep edge they take in its tail.", "The rest of the states lies in shells that aren't named, such as most elements' outer s, or in no orbital, as between the atoms. Most metals' empty p shells aren't projected on, so their neighbours' counts and shares take in part of that weight.", "The remaining notes are on the crystal's structure and ground state.", "r²SCAN puts the magnetic metals Cr, Fe and Co too low in energy beside many of their compounds, so one that has been made can seem unstable, most of all where that element is among its competing phases.", "r²SCAN can give a metal moments that are too large, or that the real one lacks, and can choose the wrong order."], "caution": "The crystal's structure or ground state is in some doubt; see the notes after the results.", "values": {"filled_shells": {"Fe 3d": {"electrons_per_atom": 6.8, "centre_eV": -2.61, "lower_mark_eV": -4.8, "upper_mark_eV": -0.9}, "Si 3p": {"electrons_per_atom": 3.1, "centre_eV": -4.99, "lower_mark_eV": -8.5, "upper_mark_eV": -1.6}}, "states_at_the_fermi_level_per_eV_per_atom": 0.48, "mean_states_per_eV_per_atom_in_ranges_from_the_fermi_level": {"−1.5 to 0 eV": 1.0, "−0.3 to 0 eV": 0.47, "0 to 0.3 eV": 0.5, "0 to 1.5 eV": 0.58}, "shares_at_the_fermi_level_percent": {"Fe 3d": 79, "Si 3p": 6, "the rest": 15}, "states_at_the_fermi_level_per_eV_per_atom_of_its_element": {"Fe 3d": 0.45, "Si 3p": 0.18}}, "structure": {"cell": {"a": 2.952, "c": 7.942}, "sites": [["Fe", "1a", 0, 0, 0], ["Fe", "2g", 0, 0, 0.3433], ["Fe", "2h", 0.5, 0.5, 0.1739], ["Si", "1d", 0.5, 0.5, 0.5]], "relaxed_in": "r²SCAN", "starting_structure": "a calculated one from the Alexandria database"}, "ground_state": {"method": "r²SCAN", "program": "our DFT code", "energy_above_hull_meV_per_atom": 55, "magnetic_order": "ferromagnetic", "kind_of_order_is_decided_in_this_method": false}, "notes_on_the_results": {"notes": ["Within 1.5 eV of the Fermi level the density of states, per eV and atom and averaged over about 0.1 eV, is highest (1.83) at −1.45 eV. It stays above half of that from −2.98 to −0.83 eV, which reaches beyond those 1.5 eV. Within 1.5 eV of the Fermi level it is lowest (0.41) at +0.85 eV.", "The remaining notes are on the crystal's structure and ground state.", "Another structure of this formula, one from Alexandria in space group P-3m1, lies 54 meV per atom below the crystal.", "The magnetic order is undecided, since the lowest states are too close to rank with confidence."]}, "run_times": {"this_property": ["Our DFT code, r²SCAN single point with density of states (6 atoms, 720 k-points, 4,356-point k-mesh for the density of states, spin-polarised): 23 s on 16 vCPUs (AMD EPYC)."]}}